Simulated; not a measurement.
{"formula": "Tl3TaS4", "space_group": "I-43m", "property": "an insulator's quasiparticle gap, as photoemission measures it", "method": {"name": "G₀W₀, starting from the crystal as relaxed in r²SCAN+rVV10", "program": "dft", "settings": {"start": "PBE"}, "as_run": ["G₀W₀ from PBE, by the DFT code, on the structure that r²SCAN+rVV10 relaxed in the DFT code, with the screening's full dependence on frequency and without spin–orbit coupling or phonons."], "by_quantity": ["band gap, least direct gap: G₀W₀ from PBE"], "in_general": "One step of many-body perturbation theory corrects a starting functional's band edges for screened exchange and correlation. Excitons, phonons and spin–orbit coupling, which usually lower absorption edges, are left out. Started from r²SCAN it averaged 0.1 eV above 24 simple solids' measured gaps, and started from HSE06 0.3, scattering by 0.2. From r²SCAN, shallow filled d levels left gaps too narrow, by 1.4 eV in CuCl and 0.5 in ZnO, probably partly because our basis is incomplete. The DFT code calculates the quasiparticle levels. Our own scripts extrapolate them in plane waves and k-points, interpolate the corrections onto the crystal's denser bands, and for heavy atoms may estimate spin–orbit coupling from its effect in r²SCAN.", "caveats": ["One step of GW depends on its start. From PBE it usually leaves gaps too narrow, most with shallow filled d levels, or where it more than doubles PBE's gap."]}, "notes": ["G₀W₀ from PBE, by the DFT code, on the structure that r²SCAN+rVV10 relaxed in the DFT code, with the screening's full dependence on frequency and without spin–orbit coupling or phonons."], "structure": {"cell": {"a": 7.652}, "sites": [["Tl", "6b", 0, 0.5, 0.5], ["Ta", "2a", 0, 0, 0], ["S", "8c", 0.1718, 0.1718, 0.1718]], "relaxed_in": "r²SCAN+rVV10", "starting_structure": "a measured one from the Crystallography Open Database"}, "values": {"band_gap_by_G₀W₀_from_PBE_in_eV": 3.43, "least_direct_gap_by_G₀W₀_from_PBE_in_eV": 3.48, "excess_of_the_least_direct_gap_over_the_band_gap_by_G₀W₀_from_PBE_in_eV": 0.05}, "notes_on_the_results": {"notes": ["Band gap by G₀W₀: 3.43 eV, indirect, from N to H. The least direct gap is 3.48 eV, at N. Other k-points, in another valley or along a flat band, lie so near an edge in energy that whether the gap is direct is too close to tell. Taken at face value, the conduction band is 0.05 eV higher at N than at H.", "In PBE, G₀W₀'s two edge states lie 2.51 eV apart. With bare exact exchange in place of PBE's exchange and correlation they would lie 8.2 eV apart, so screening takes back 4.8 eV. The quasiparticles' weights Z are 0.75 at the top and 0.79 at the bottom.", "Convergence: 32 k-points, with the screening and the empty bands cut off at 100 eV, give an unconverged 3.24 eV. Extrapolating the mesh, from 16 and 32 points, changes that by 0.00 eV. Extrapolating the basis, by runs with harder PAW files and cutoffs of up to 260 eV on a coarser mesh, and by a remainder that is fitted to higher cutoffs in small cells, changes it by +0.19 eV. The numerical error is about ±0.06 eV, mostly from the basis.", "Spin–orbit coupling narrows r²SCAN's gap by 0.57 eV."], "on_the_method": {"caveats": ["The numerical error is about ±0.06 eV, mostly from the basis."], "uncertainty_of_the_calculation": {"band gap": "0.06 eV"}}}, "run_times": {"this_calculation": ["G₀W₀@PBE quasiparticle energies with their ground state, 6 runs (8 atoms): from 18 s (2 k-points, 547 bands, 100 eV screening cutoff) to 9.0 min (2 k-points, 2,190 bands, 260 eV screening cutoff) on 4 vCPUs, summing to 20 min.", "r²SCAN+rVV10 single point with band energies (8 atoms, 4×4×4 k-mesh, bands at 3 k-points): 6 s on 4 vCPUs (AMD EPYC).", "r²SCAN single point, 2 runs (8 atoms): 9 s (6×6×6 k-mesh) and 11 s (4×4×4 k-mesh) on 4 vCPUs.", "r²SCAN single point with band energies, 4 runs (8 atoms, 4×4×4 k-mesh): from 6 s (bands at 32 k-points) to 16 s (bands at 25 k-points) on 4 vCPUs, summing to 39 s.", "r²SCAN+SOC single point with band energies (8 atoms, 4×4×4 k-mesh, with a search for the band edges over many further k-points): 11 s on 16 vCPUs (Intel Xeon).", "Together these used 89 vCPU-minutes."]}}